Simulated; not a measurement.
{"formula": "Ga2O3", "space_group": "Cmc2_1", "property": "relaxed structure and formation energy", "method": {"name": "r²SCAN", "program": "dft", "known_error": "On oxides and halides in our tests, it missed measured formation enthalpies by 0.07 eV per atom and volumes by 1% on average. Its competing phases and elements may have used any of our builds. Put on one zero, their energies agreed within 0.13 meV per atom in nine of ten, but about one magnetic run in fifty ended in another state."}, "notes": ["A learned potential took the relaxation's first steps, and DFT finished it. No distortion of lower symmetry was looked for, except any that an order of spins or orbitals brings, so the crystal may be unstable against one.", "The hull is built from a list of measured and predicted phases of these elements, in the same method. Most of those were relaxed by a learned potential and then loosely by DFT, which in a few left the potential's cell as it was.", "A label such as O1 counts that element's sites, in the structure's order.", "The formation energy is relative to α-Ga and O₂ molecules.", "The gap in r²SCAN is typically 20 to 30% too narrow, by our tests."], "values": {"formation_energy_eV_per_atom": -1.989, "energy_above_hull_meV_per_atom": 98, "cohesive_energy_eV_per_atom": 4.83, "band_gap_eV": 3.18, "gap_is_direct": true, "least_direct_gap_eV": 3.18, "density_g_per_cm3": 4.35, "volume_Å3_per_atom": 14.32, "magnetic_order": "none", "dimensions_of_bonding": 3, "is_polar": true, "nearest_neighbours_Å": {"Ga–O": 1.77}, "neighbours": {"Ga": "4 O at 1.77 to 1.88 Å [GaO₄ tetrahedron, angles 102 to 124°]", "O1": "2 Ga at 1.77 Å (135° apart)", "O2": "3 Ga (1 at 1.85, 1 at 1.87 and 1 at 1.88 Å)"}, "shortest_distances_of_other_pairs_Å": {"Ga–Ga": 3.15}, "lowest_mixture_of_other_formulas": [{"formula": "Ga3O5", "space_group": "Pnma", "share_of_atoms": 0.8, "formation_energy_eV_per_atom": -1.747, "structure_is_from": "the Materials Project"}, {"formula": "GaO", "space_group": "Pbca", "share_of_atoms": 0.2, "formation_energy_eV_per_atom": -1.769, "structure_is_from": "our own calculations"}], "energy_above_that_mixture_meV_per_atom": -237}, "measured": ["Measured on Ga2O3 (monoclinic, C2/m): band gap 4.9 eV.", "Measured on Ga2O3 (C2/m): band gap 4.85 eV (300 K).", "Measured on Ga2O3 (C2/m): band gap 4.9 eV (direct).", "Measured on Ga2O3 (C2/m): cohesive energy 4.94 eV per atom (heats of formation).", "Measured on Ga2O3 (alpha, R-3c): density 6.44 g/cm³.", "Measured on Ga2O3 (α, R-3c): density 6.44 g/cm³ (X-ray density).", "Measured on Ga2O3 (α (corundum type), R-3c): density 6.4762 g/cm³ (297 K, X-ray density).", "Measured on Ga2O3 (C2/m): formation enthalpy -259.9 kcal/mol (298 K).", "Measured on Ga2O3 (β, monoclinic, C2/m): formation enthalpy -1089.1 kJ/mol.", "Measured on Ga2O3 (C2/m): formation enthalpy -1080 kJ/mol (298 K).", "Measured on Ga2O3 (β, monoclinic, C2/m): smallest direct gap 4.76 eV.", "Measured on Ga2O3 (β, C2/m): smallest direct gap 4.9 eV (ARPES).", "Measured on Ga2O3 (C2/m): volume 10.44 Å³/atom (273 K, diffraction)."], "structure": {"cell": {"a": 9.959, "b": 5.671, "c": 5.073}, "sites": [["Ga", "8b", 0.1636, 0.1654, 0], ["O", "4a", 0, 0.2419, 0.103], ["O", "8b", 0.2132, 0.1251, 0.6508]], "relaxed_in": "r²SCAN", "before_relaxation": {"source": "a calculated one from the Alexandria database", "space_group": "Cmc2_1", "cell": {"a": 10.04, "b": 5.755, "c": 5.152}, "sites": [["Ga", "8b", 0.1637, 0.1647, 0], ["O", "4a", 0, 0.2428, 0.1008], ["O", "8b", 0.2137, 0.1246, 0.652]]}}, "notes_on_the_results": {"notes": ["Through its 4 O, Ga shares corners with 7 Ga (Ga–O–Ga 115 to 135°).", "The crystal lies 98 meV per atom above another structure of this formula, a measured one (COD 2004987) in space group C2/m. That structure has a formation energy of −2.087 eV per atom and 10.5 Å³ per atom, and is listed with 10 atoms in its primitive cell. On its own mesh of k-points, that structure's gap is 3.0 eV in r²SCAN.", "No moments survive from a start with parallel spins.", "The band gap is direct, at Γ."]}, "run_times": {"relaxation_and_ground_state": ["The learned potential PET-MAD, first guess at the structure, which DFT may not use (10 atoms): 10 s on 4 vCPUs (Intel Xeon).", "r²SCAN single point, 2 runs (10 atoms): 14 s (72 k-points, spin-polarised) and 20 s (256 k-points) on 4 vCPUs (Intel Xeon).", "r²SCAN relaxation (10 atoms, 72 k-points, 5 steps): 16 s on 4 vCPUs (Intel Xeon).", "r²SCAN single point with band energies, 2 runs (10 atoms, 72 k-points): 11 s (bands at 4 k-points) and 20 s (bands at 84 k-points) on 4 vCPUs (Intel Xeon).", "Together these used 6.1 vCPU-minutes."]}}